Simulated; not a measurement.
{"formula": "GaAl", "space_group": "P-1", "property": "relaxed structure and formation energy", "method": {"name": "r²SCAN", "program": "dft", "known_error": "On alloys and other crystals with few anions or none in our tests, it missed measured formation enthalpies by 0.05 eV per atom and volumes by 1.5% on average. Its competing phases and elements may have used any of our builds. Put on one zero, their energies agreed within 0.13 meV per atom in nine of ten, but about one magnetic run in fifty ended in another state."}, "notes": ["The hull is built from a list of measured and predicted phases of these elements, in the same method. Most of those were relaxed by a learned potential and then loosely by DFT, which in a few left the potential's cell as it was.", "The states at the Fermi level are averaged over about 0.1 eV.", "The crystal's structure is within 0.1 Å of space group C2/m.", "The formation energy is relative to α-Ga and fcc Al."], "structure": {"cell": {"a": 2.9, "b": 4.835, "c": 5.014, "alpha": 100.01, "beta": 106.4, "gamma": 90.45}, "sites": [["Ga", "2i", 0.1211, 0.3618, 0.2427], ["Al", "2i", 0.3722, 0.1331, 0.7452]], "relaxed_in": "r²SCAN", "before_relaxation": {"source": "a calculated one from the Alexandria database", "space_group": "P-1", "cell": {"a": 2.985, "b": 4.929, "c": 4.963, "alpha": 98.47, "beta": 104.17, "gamma": 92.79}, "sites": [["Ga", "2i", 0.122, 0.3678, 0.245], ["Al", "2i", 0.369, 0.1271, 0.7458]]}}, "values": {"formation_energy_eV_per_atom": 0.092, "energy_above_hull_meV_per_atom": 92, "cohesive_energy_eV_per_atom": 3.12, "band_gap_eV": 0.0, "states_at_fermi_level_per_eV_per_atom": 0.37, "unenhanced_sommerfeld_coefficient_mJ_per_K2_per_mol_of_atoms": 0.88, "density_g_per_cm3": 4.84, "volume_Å3_per_atom": 16.57, "magnetic_order": "none", "dimensions_of_bonding": 3, "is_polar": false, "nearest_neighbours_Å": {"Ga–Al": 2.8}, "neighbours": {"Ga": "7 Al at 2.80 to 2.85 Å and 5 Ga at 2.89 to 2.97 Å [cuboctahedron]", "Al": "7 Ga at 2.80 to 2.85 Å and 5 Al at 2.86 to 2.97 Å [cuboctahedron]"}, "lowest_mixture_of_other_formulas": [{"formula": "Al", "share_of_atoms": 0.5}, {"formula": "Ga", "share_of_atoms": 0.5}], "energy_above_that_mixture_meV_per_atom": 92}, "notes_on_the_results": {"notes": ["DFT reaches this structure both by itself and after a learned potential has taken the relaxation's first steps. No distortion of lower symmetry was looked for, except any that an order of spins or orbitals brings, so the crystal may be unstable against one.", "No moments survive from a start with parallel spins."]}, "run_times": {"relaxation_and_ground_state": ["The learned potential PET-MAD, first guess at the structure, which DFT may not use (4 atoms): 9 s on 4 vCPUs (Intel Xeon).", "r²SCAN single point, 4 runs (4 atoms): from 4 s (128 k-points, spin-polarised) to 8 s (432 k-points, spin-polarised, light settings) on 4 vCPUs (AMD EPYC), summing to 22 s.", "r²SCAN relaxation, 5 runs (4 atoms): from 6 s (616 k-points, 12 steps) to 22 s (3,300 k-points, 9 steps) on 16 vCPUs, summing to 70 s.", "r²SCAN relaxation (4 atoms, 216 k-points, 14 steps): 11 s on 4 vCPUs (AMD EPYC).", "r²SCAN single point with band energies (4 atoms, 770 k-points, bands at 1,567 k-points): 5 s on 16 vCPUs (AMD EPYC).", "Together these used 23 vCPU-minutes."]}}